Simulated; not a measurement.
{"formula": "CsCuMnSe3", "space_group": "P2_1/m", "property": "relaxed structure and formation energy", "method": {"name": "r²SCAN+rVV10", "program": "dft"}, "notes": ["A learned potential took the relaxation's first steps, and DFT finished it. No distortion of lower symmetry was looked for, except any that an order of spins or orbitals brings, so the crystal may be unstable against one.", "The hull is built from a list of measured and predicted phases of these elements, in the same method. Most of those were relaxed by a learned potential and then loosely by DFT, which in a few left the potential's cell as it was.", "In our tests the cohesive energies of 22 transition metals missed by 0.4 eV per atom on average, and a compound carries its elements' errors in proportion.", "The states at the Fermi level are averaged over about 0.1 eV.", "A label such as Se1 counts that element's sites, in the structure's order.", "The formation energy is relative to bcc Cs, fcc Cu, antiferromagnetic δ-Mn (lower in r²SCAN+rVV10 than its usual form) and trigonal Se.", "Our list of phases has no other structure of this formula, so none was compared.", "Without a U, r²SCAN+rVV10 can turn an insulating sulfide or selenide with moments into a metal, as r²SCAN did GaV₄S₈ in our tests, though most such metals had no gap in HSE06 either.", "r²SCAN+rVV10 can give a metal moments that are too large, or that the real one lacks, and can choose the wrong order."], "caution": "Some of these results are doubtful; see the notes after them.", "structure": {"cell": {"a": 8.956, "b": 3.807, "c": 9.828, "beta": 115.5}, "sites": [["Cs", "2e", 0.2384, 0.25, 0.2686], ["Cu", "2e", 0.0719, 0.25, 0.5948], ["Mn", "2e", 0.6802, 0.25, 0.1484], ["Se", "2e", 0.1347, 0.25, 0.8607], ["Se", "2e", 0.5163, 0.25, 0.8668], ["Se", "2e", 0.773, 0.25, 0.4301]], "relaxed_in": "r²SCAN+rVV10", "before_relaxation": {"source": "a calculated one from the Alexandria database", "space_group": "P2_1/m", "cell": {"a": 9.02, "b": 3.85, "c": 10.031, "beta": 116.38}, "sites": [["Cs", "2e", 0.2386, 0.25, 0.2698], ["Cu", "2e", 0.0745, 0.25, 0.5961], ["Mn", "2e", 0.6803, 0.25, 0.1523], ["Se", "2e", 0.1395, 0.25, 0.8592], ["Se", "2e", 0.5169, 0.25, 0.8728], ["Se", "2e", 0.7687, 0.25, 0.4274]]}}, "values": {"formation_energy_eV_per_atom": -0.805, "energy_above_hull_meV_per_atom": 33, "cohesive_energy_eV_per_atom": 3.55, "band_gap_eV": 0.0, "states_at_fermi_level_per_eV_per_atom": 0.5, "unenhanced_sommerfeld_coefficient_mJ_per_K2_per_mol_of_atoms": 1.18, "density_g_per_cm3": 5.36, "volume_Å3_per_atom": 25.2, "magnetic_order": "ferromagnetic", "kind_of_order_is_decided_in_this_method": false, "net_moment_μB_per_formula_unit": 3.13, "dimensions_of_bonding": 3, "is_polar": false, "nearest_neighbours_Å": {"Cu–Se": 2.42, "Mn–Se": 2.51, "Cs–Se": 3.56}, "neighbours": {"Cs": "8 Se (7 at 3.56 to 3.71 and 1 at 4.35 Å), 2 Cs at 3.81 Å and 3 Cu (2 at 4.04 and 1 at 4.08 Å) [1 more Se at 5.06 Å]", "Cu": "4 Se (1 at 2.42, 2 at 2.43 and 1 at 2.46 Å) and 2 Cu at 2.59 Å [CuSe₄ tetrahedron, angles 103 to 116°]", "Mn": "6 Se (1 at 2.51, 1 at 2.52 and 4 at 2.55 Å) [MnSe₆ octahedron, angles 83 to 97°]", "Se1": "1 Cu at 2.42 Å, 2 Mn at 2.55 Å and 3 Cs (2 at 3.57 and 1 at 3.71 Å)", "Se2": "3 Mn (1 at 2.51 and 2 at 2.55 Å) and 2 Cs at 3.57 Å", "Se3": "3 Cu (2 at 2.43 and 1 at 2.46 Å), 1 Mn at 2.52 Å and 3 Cs (2 at 3.56 and 1 at 4.35 Å)"}, "shortest_distances_of_other_pairs_Å": {"Cu–Mn": 3.18, "Mn–Mn": 3.8}, "lowest_mixture_of_other_formulas": [{"formula": "Cs2Mn3Se4", "space_group": "Ibam", "share_of_atoms": 0.352, "formation_energy_eV_per_atom": -1.233, "structure_is_from": "the Materials Project"}, {"formula": "CsCu3Se3", "space_group": "Pm-3n", "share_of_atoms": 0.331, "formation_energy_eV_per_atom": -0.552, "structure_is_from": "Alexandria"}, {"formula": "CuMn2Se4", "space_group": "Fd-3m", "share_of_atoms": 0.173, "formation_energy_eV_per_atom": -0.653, "structure_is_by_analogy": true}, {"formula": "Cs2Se5", "space_group": "P2_12_12_1", "share_of_atoms": 0.144, "formation_energy_eV_per_atom": -0.75, "structure_is_from": "the Materials Project"}], "energy_above_that_mixture_meV_per_atom": 33}, "notes_on_the_results": {"notes": ["Through its 4 Se, Cu shares edges with 2 Cu and 2 Mn, and corners with 2 Cu (Cu–Se–Cu 103°) and 1 Mn. Through its 6 Se, Mn shares edges with 2 Cu and 4 Mn, and a corner with 1 Cu. That count leaves out Cs.", "The magnetic order is undecided, since the lowest states are too close to rank with confidence."], "on_the_method": {"known_error": "On compounds with a large volume per atom in our tests, it missed measured formation enthalpies by 0.06 eV per atom and volumes by 1.7% on average. Its competing phases and elements may have used any of our builds. Put on one zero, their energies agreed within 0.13 meV per atom in nine of ten, but about one magnetic run in fifty ended in another state."}}, "run_times": {"relaxation_and_ground_state": ["The learned potential PET-OMat, first guess at the structure, which DFT may not use (12 atoms): 11 s on 4 vCPUs (Intel Xeon).", "r²SCAN+rVV10 single point (12 atoms, 32 k-points, spin-polarised): 19 s on 4 vCPUs (Intel Xeon).", "r²SCAN+rVV10 single point, 17 runs (spin-polarised): from 14 s (12 atoms, 160 k-points, light settings) to 1.9 min (48 atoms, 84 k-points) on 16 vCPUs (Intel Xeon), summing to 13 min.", "r²SCAN+rVV10 relaxation, 3 runs (spin-polarised): from 33 s (12 atoms, 140 k-points, 6 steps) to 2.3 min (48 atoms, 42 k-points, 5 steps) on 16 vCPUs (Intel Xeon), summing to 3.8 min.", "r²SCAN+rVV10 single point with band energies, 2 runs (12 atoms, 336 k-points, spin-polarised): 35 s (bands at 16 k-points) and 39 s (bands at 234 k-points) on 16 vCPUs (Intel Xeon).", "Together these used 4.7 vCPU-hours."]}}